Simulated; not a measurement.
{"formula": "BaSn2O3", "space_group": "C2/c", "property": "surface energy and band edges", "of": {"face": "(0 1 0)", "termination": "2 Sn, with 2 O at 0.37 Å beneath it as cut"}, "method": {"name": "r²SCAN on a slab, with HSE06 for the band edges that are marked so", "program": "dft", "known_error": "In our tests on ten faces, ionisation energies were on average 0.4 eV off in HSE06 and 0.8 in r²SCAN, and up to 1.1 and 1.7 too low (MgO), and seven faces' affinities 0.3 and 0.4 eV off on average, and up to 0.9 and 1.2; the surface energy is untested."}, "notes": ["The band edges are the crystal's own, and leave out the face's states in the gap.", "The cut breaks 8.6 Sn–O (2.10 Å) bonds per nm², for the two new faces together.", "The slab is bare and stoichiometric. A learned potential (PET-OMat) chose its cut and starting positions, from which r²SCAN relaxed it, with its middle held. A reconstruction may have been missed.", "The values leave out spin–orbit coupling.", "The remaining notes are on the crystal's structure and ground state.", "The gap in r²SCAN is typically 20 to 30% too narrow, by our tests."], "structure": {"cell": {"a": 5.69, "b": 10.82, "c": 8.152, "beta": 90.81}, "sites": [["Ba", "4e", 0, 0.0125, 0.25], ["Sn", "8f", 0.0063, 0.3238, 0.5066], ["O", "4e", 0, 0.6285, 0.25], ["O", "8f", 0.1341, 0.1418, 0.5189]], "relaxed_in": "r²SCAN", "starting_structure": "a calculated one from the Open Quantum Materials Database", "slab": {"atoms": 36, "thickness_A": 16.2, "surface_cell": {"a": 5.69, "b": 8.15, "gamma": 89.2}}}, "values": {"surface_energy_J_per_m2": 0.76, "ionisation_energy_eV": 3.83, "electron_affinity_eV": 2.45, "ionisation_energy_hse06_eV": 3.92, "electron_affinity_hse06_eV": 2.2, "gap_at_face_eV": 1.07, "empty_surface_states_below_conduction_bottom_eV": 0.31, "tensile_surface_stress_averaged_over_directions_N_per_m": 0.0, "outer_atoms_move_out_from_slab_middle_A": {"Sn": 0.19}}, "ground_state": {"method": "r²SCAN", "program": "dft", "energy_above_hull_meV_per_atom": 83, "magnetic_order": "none"}, "notes_on_the_results": {"notes": ["Another cut of this face gives 0.65 J/m²."]}, "run_times": {"this_property": ["The learned potential PET-OMat, first guess at the structure, which DFT may not use (12 atoms): 9 s on 4 vCPUs (AMD EPYC).", "The learned potential PET-OMat, screening and relaxations of candidate slabs, 3 runs (at most 128 atoms): from 74 s (1 face) to 5.4 min (12 faces) on 16 vCPUs (AMD EPYC), summing to 8.0 min.", "r²SCAN relaxation in a fixed cell, 8 runs (6 k-points, cell with vacuum): from 11 s (36 atoms, 5 steps) to 29 s (60 atoms, 5 steps) on 16 vCPUs (AMD EPYC), summing to 2.6 min.", "r²SCAN single point, 6 runs (cell with vacuum): from 14 s (36 atoms, 12 k-points) to 34 s (60 atoms, 8 k-points) on 16 vCPUs (AMD EPYC), summing to 2.0 min.", "r²SCAN single point, 9 runs: from 8 s (12 atoms, 48 k-points) to 31 s (36 atoms, 4 k-points, cell with vacuum) on 4 vCPUs (AMD EPYC), summing to 3.0 min.", "r²SCAN single point with band energies, 4 runs (cell with vacuum): from 26 s (36 atoms, 12 k-points, bands at 29 k-points) to 65 s (60 atoms, 8 k-points, bands at 17 k-points) on 16 vCPUs (AMD EPYC), summing to 2.9 min.", "r²SCAN single point with band energies, 2 runs (12 atoms, bands at 1 k-point): 6 s (24 k-points) and 11 s (75 k-points) on 4 vCPUs (AMD EPYC).", "HSE06 single point with band energies (12 atoms, 75 k-points, bands at 5 k-points): 28 s on 16 vCPUs (AMD EPYC).", "HSE06 single point, 4 runs (cell with vacuum): from 3.3 min (24 atoms, 6 k-points) to 11 min (36 atoms, 4 k-points) on 16 vCPUs (AMD EPYC), summing to 27 min.", "Together these used 12 vCPU-hours.", "These runs were for 4 cuts of its faces together."]}}